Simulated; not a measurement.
{"formula": "Sr2SnSi", "space_group": "Amm2", "property": "Mössbauer parameters", "of": {"nucleus": "119Sn"}, "method": {"name": "r²SCAN", "program": "dft", "known_error": "In our tests its isomer shifts missed 27 measured ones by 0.12 mm/s on average, and its splittings were typically a quarter off, and too large for tin(II)."}, "notes": ["The parameters are for atoms at rest. Velocities are for the γ ray of 23.87 keV. The splitting has the sign of eQVzz, for the excited level's tabulated quadrupole moment Q of −132 mb (Stone, IAEA, INDC(NDS)-0833, 2021).", "The isomer shift is against CaSnO₃ or SnO₂, from the density at the nucleus by a straight line that is fitted to the measured shifts of 27 sites. How well it ranks similar crystals hasn't been tested.", "Spin–orbit coupling is left out, which can move the gradients at and beside Sn. In our tests it moved some heavy elements' by next to nothing, and Bi's in Bi₂Se₃ by over half."], "structure": {"cell": {"a": 4.305, "b": 4.979, "c": 11.707}, "sites": [["Sr", "2a", 0, 0, 0], ["Sr", "2b", 0.5, 0, 0.2753], ["Sn", "2a", 0, 0, 0.705], ["Si", "2b", 0.5, 0, 0.5605]], "relaxed_in": "r²SCAN", "starting_structure": "a calculated one from the Open Quantum Materials Database"}, "values": {"sites": {"Sn": {"isomer_shift_mm_per_s": 1.89, "quadrupole_splitting_mm_per_s": 1.65, "Vzz_1e21_V_per_m2": -18.6, "asymmetry": 0.67, "Vzz_axis": "along b"}}}, "ground_state": {"method": "r²SCAN", "program": "dft", "energy_above_hull_meV_per_atom": 41, "magnetic_order": "none"}, "notes_on_the_results": {"notes": ["By Löwdin's projections, Sn's valence shell holds 1.29 s and 2.96 p electrons, of which the p orbital along the axis of Vzz holds 1.19 electrons, and the two across it 0.89 each on average. These counts move charge from anions to cations, so they compare only between sites with like neighbours, and to about 0.03 electron. In our tests such counts followed large changes of a gradient, but not always those of about 10%. In a few test crystals an s electron was worth about +3.6 mm/s of shift, and a p electron −0.4."]}, "run_times": {"this_property": ["r²SCAN single point with electric field gradients, 2 runs (4 atoms): 12 s (3,234 k-points) and 26 s (7,800 k-points) on 16 vCPUs (AMD EPYC).", "r²SCAN single point (4 atoms, 1,760 k-points): 40 s on 4 vCPUs (AMD EPYC).", "Together these used 13 vCPU-minutes."]}}